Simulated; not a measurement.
{"series": "Responses to fields and strains: Fluorite oxides with 4 Al on cation sites and 4 Nb on cation sites, in a cell of 32 formula units, stress-free", "what_changes": "the host", "about": "These values are gathered from the members' own records, and the series may have further members that aren't given here. A pair of members is compared in the methods that have both. The methods disagree on it if two put it in opposite orders, each by more than any stated margin, and it's otherwise too close to tell if one is within that margin. Signs are counted likewise. A percentage is null where the mean size is within the margin. Agreement between methods doesn't show that they're right.", "quantities": [{"quantity": "the polar phase's mean static permittivity", "methods_and_checks": ["DFT, for one domain at 0 K, from structures that the learned potential PET-MAD proposed. Each functional has its own relaxations. Against measurements, the static permittivity of stress-free cells in r²SCAN+rVV10 had errors of −31 to +145% (8 values) in HfO2 and its alloys and −11 to +27% (6 values) in ZrO2 and its alloys."], "members": [{"member": "Hf0.5Zr0.5O2", "r²SCAN+rVV10": 25.9, "r²SCAN": 34.1, "PBEsol": 26.7, "LDA": 24.9}, {"member": "HfO2", "r²SCAN+rVV10": 24.5, "PBEsol": 25.5, "LDA": 23.5}, {"member": "ZrO2", "r²SCAN+rVV10": 27.8, "r²SCAN": 30.9, "PBEsol": 28.3, "LDA": 27.0}], "agreement": {"margin": 0.3, "all methods": {"on_each_member's_sign": {"agree": 3, "disagree": 0}, "on_each_pair's_order": {"agree": 2, "disagree": 1}}, "PBEsol against r²SCAN+rVV10": {"on_each_member's_sign": {"agree": 3, "disagree": 0}, "on_each_pair's_order": {"agree": 3, "disagree": 0}, "mean_difference": 0.767, "mean_absolute_difference_as_percent_of_the_mean_size": 2.9, "mean_absolute_difference_in_changes_between_members_as_percent_of_their_mean_size": 15.2}, "LDA against r²SCAN+rVV10": {"on_each_member's_sign": {"agree": 3, "disagree": 0}, "on_each_pair's_order": {"agree": 3, "disagree": 0}, "mean_difference": -0.933, "mean_absolute_difference_as_percent_of_the_mean_size": 3.6, "mean_absolute_difference_in_changes_between_members_as_percent_of_their_mean_size": 6.1}, "r²SCAN against r²SCAN+rVV10": {"on_each_member's_sign": {"agree": 2, "disagree": 0}, "on_each_pair's_order": {"agree": 0, "disagree": 1}, "mean_difference": 5.65, "mean_absolute_difference_as_percent_of_the_mean_size": 21.0, "mean_absolute_difference_in_changes_between_members_as_percent_of_their_mean_size": 268.4}}}, {"quantity": "the polar phase's e33, in C/m²", "methods_and_checks": ["DFT, for one domain at 0 K, from structures that the learned potential PET-MAD proposed. Each functional has its own relaxations. Signs are for an axis along the polarisation, as counted from the fluorite structure. This quantity wasn't checked against measurements in HfO2 or ZrO2."], "members": [{"member": "Hf0.5Zr0.5O2", "r²SCAN+rVV10": -2.06, "r²SCAN": -4.41, "PBEsol": -1.97, "LDA": -1.58}, {"member": "HfO2", "r²SCAN+rVV10": -2.09, "PBEsol": -2.0, "LDA": -1.56}, {"member": "ZrO2", "r²SCAN+rVV10": -1.83, "r²SCAN": -2.09, "PBEsol": -1.72, "LDA": -1.71}], "agreement": {"margin": 0.015, "all methods": {"on_each_member's_sign": {"agree": 3, "disagree": 0}, "on_each_pair's_order": {"agree": 0, "disagree": 3}}, "PBEsol against r²SCAN+rVV10": {"on_each_member's_sign": {"agree": 3, "disagree": 0}, "on_each_pair's_order": {"agree": 3, "disagree": 0}, "mean_difference": 0.0967, "mean_absolute_difference_as_percent_of_the_mean_size": 4.8, "mean_absolute_difference_in_changes_between_members_as_percent_of_their_mean_size": 7.7}, "LDA against r²SCAN+rVV10": {"on_each_member's_sign": {"agree": 3, "disagree": 0}, "on_each_pair's_order": {"agree": 0, "disagree": 3}, "mean_difference": 0.377, "mean_absolute_difference_as_percent_of_the_mean_size": 18.9, "mean_absolute_difference_in_changes_between_members_as_percent_of_their_mean_size": 157.7}, "r²SCAN against r²SCAN+rVV10": {"on_each_member's_sign": {"agree": 2, "disagree": 0}, "on_each_pair's_order": {"agree": 1, "disagree": 0}, "mean_difference": -1.3, "mean_absolute_difference_as_percent_of_the_mean_size": 67.1, "mean_absolute_difference_in_changes_between_members_as_percent_of_their_mean_size": 908.7}}}, {"quantity": "the polar phase's d33 with its plane clamped, in pm/V", "methods_and_checks": ["DFT, for one domain at 0 K, from structures that the learned potential PET-MAD proposed. Each functional has its own relaxations. Signs are for an axis along the polarisation, as counted from the fluorite structure. This quantity wasn't checked against measurements in HfO2 or ZrO2."], "members": [{"member": "Hf0.5Zr0.5O2", "note": "Its own record lists a doubt. The polar phase's softest strain has a modulus of 46 GPa in r²SCAN+rVV10, 24 GPa in r²SCAN, 40 GPa in PBEsol and 61 GPa in LDA, so the constants d that involve it are uncertain.", "r²SCAN+rVV10": -6.14, "r²SCAN": -16.49, "PBEsol": -6.5, "LDA": -4.25}, {"member": "HfO2", "note": "Its own record lists a doubt. The polar phase's softest strain has a modulus of 35 GPa in r²SCAN+rVV10, 31 GPa in PBEsol and 65 GPa in LDA, so the constants d that involve it are uncertain.", "r²SCAN+rVV10": -6.58, "PBEsol": -7.0, "LDA": -4.14}, {"member": "ZrO2", "note": "Its own record lists a doubt. The polar phase's softest strain has a modulus of 42 GPa in r²SCAN+rVV10, 28 GPa in r²SCAN, 41 GPa in PBEsol and 48 GPa in LDA, so the constants d that involve it are uncertain.", "r²SCAN+rVV10": -5.41, "r²SCAN": -6.18, "PBEsol": -5.46, "LDA": -4.76}], "agreement": {"margin": 0.05, "all methods": {"on_each_member's_sign": {"agree": 3, "disagree": 0}, "on_each_pair's_order": {"agree": 0, "disagree": 3}}, "PBEsol against r²SCAN+rVV10": {"on_each_member's_sign": {"agree": 3, "disagree": 0}, "on_each_pair's_order": {"agree": 3, "disagree": 0}, "mean_difference": -0.277, "mean_absolute_difference_as_percent_of_the_mean_size": 4.6, "mean_absolute_difference_in_changes_between_members_as_percent_of_their_mean_size": 31.6}, "LDA against r²SCAN+rVV10": {"on_each_member's_sign": {"agree": 3, "disagree": 0}, "on_each_pair's_order": {"agree": 0, "disagree": 3}, "mean_difference": 1.66, "mean_absolute_difference_as_percent_of_the_mean_size": 27.5, "mean_absolute_difference_in_changes_between_members_as_percent_of_their_mean_size": 153.0}, "r²SCAN against r²SCAN+rVV10": {"on_each_member's_sign": {"agree": 2, "disagree": 0}, "on_each_pair's_order": {"agree": 1, "disagree": 0}, "mean_difference": -5.56, "mean_absolute_difference_as_percent_of_the_mean_size": 96.3, "mean_absolute_difference_in_changes_between_members_as_percent_of_their_mean_size": 1312.3}}}, {"quantity": "the monoclinic phase's mean static permittivity", "methods_and_checks": ["DFT, for one domain at 0 K, from structures that the learned potential PET-MAD proposed. Each functional has its own relaxations. Against measurements, the static permittivity of stress-free cells in r²SCAN+rVV10 had errors of −31 to +145% (8 values) in HfO2 and its alloys and −11 to +27% (6 values) in ZrO2 and its alloys."], "members": [{"member": "Hf0.5Zr0.5O2", "r²SCAN+rVV10": 20.1, "r²SCAN": 20.5, "PBEsol": 20.9, "LDA": 19.7, "HSE06": 19.5}, {"member": "HfO2", "r²SCAN+rVV10": 19.1, "r²SCAN": 19.8, "PBEsol": 20.1, "LDA": 19.0, "HSE06": 18.8}, {"member": "ZrO2", "r²SCAN+rVV10": 21.1, "r²SCAN": 21.2, "PBEsol": 21.8, "LDA": 20.5, "HSE06": 20.3}], "agreement": {"margin": 0.2, "all methods": {"on_each_member's_sign": {"agree": 3, "disagree": 0}, "on_each_pair's_order": {"agree": 3, "disagree": 0}}, "r²SCAN against r²SCAN+rVV10": {"on_each_member's_sign": {"agree": 3, "disagree": 0}, "on_each_pair's_order": {"agree": 3, "disagree": 0}, "mean_difference": 0.4, "mean_absolute_difference_as_percent_of_the_mean_size": 2.0, "mean_absolute_difference_in_changes_between_members_as_percent_of_their_mean_size": 30.0}, "PBEsol against r²SCAN+rVV10": {"on_each_member's_sign": {"agree": 3, "disagree": 0}, "on_each_pair's_order": {"agree": 3, "disagree": 0}, "mean_difference": 0.833, "mean_absolute_difference_as_percent_of_the_mean_size": 4.1, "mean_absolute_difference_in_changes_between_members_as_percent_of_their_mean_size": 15.0}, "LDA against r²SCAN+rVV10": {"on_each_member's_sign": {"agree": 3, "disagree": 0}, "on_each_pair's_order": {"agree": 3, "disagree": 0}, "mean_difference": -0.367, "mean_absolute_difference_as_percent_of_the_mean_size": 1.8, "mean_absolute_difference_in_changes_between_members_as_percent_of_their_mean_size": 25.0}, "HSE06 against r²SCAN+rVV10": {"on_each_member's_sign": {"agree": 3, "disagree": 0}, "on_each_pair's_order": {"agree": 3, "disagree": 0}, "mean_difference": -0.567, "mean_absolute_difference_as_percent_of_the_mean_size": 2.8, "mean_absolute_difference_in_changes_between_members_as_percent_of_their_mean_size": 25.0}}}]}